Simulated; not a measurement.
{"series": "HfO2 with n La on cation sites, n Y on cation sites and n anion vacancies, in a cell of 32 formula units, stress-free", "what_changes": "the number n", "about": "These values are gathered from the members' own records, and the series may have further members that aren't given here. A pair of members is compared in the methods that have both. The methods disagree on it if two put it in opposite orders, each by more than any stated margin, and it's otherwise too close to tell if one is within that margin. Signs are counted likewise. A percentage is null where the mean size is within the margin. Agreement between methods doesn't show that they're right.", "quantities": [{"quantity": "the monoclinic (P2₁/c) phase's energy over the polar phase's, in meV per formula unit"}, {"quantity": "the tetragonal (P4₂/nmc) phase's energy over the polar phase's, in meV per formula unit"}, {"quantity": "the polar phase's gap, in eV", "methods_and_checks": ["DFT, from structures that the learned potential PET-MAD proposed. Each semilocal functional has its own relaxations, and any other method is a single point on those of r²SCAN+rVV10. The gap counts a defect's level. The nearest checks against measurements follow. The HSE06 gap, against a film of Hf0.5Zr0.5O2: 6% too high on 1 value (mark 10%). This met our marks."], "agreement": {"margin": 0.03, "all methods": {"on_each_pair's_order": {"agree": 3, "disagree": 0}}, "r²SCAN against r²SCAN+rVV10": {"on_each_pair's_order": {"agree": 3, "disagree": 0}, "mean_difference": 0.0233, "mean_absolute_difference_as_percent_of_the_mean_size": 0.5}, "PBEsol against r²SCAN+rVV10": {"on_each_pair's_order": {"agree": 3, "disagree": 0}, "mean_difference": -0.53, "mean_absolute_difference_as_percent_of_the_mean_size": 12.0}, "LDA against r²SCAN+rVV10": {"on_each_pair's_order": {"agree": 3, "disagree": 0}, "mean_difference": -0.547, "mean_absolute_difference_as_percent_of_the_mean_size": 12.4}, "HSE06 against r²SCAN+rVV10": {"on_each_pair's_order": {"agree": 3, "disagree": 0}, "mean_difference": 1.11, "mean_absolute_difference_as_percent_of_the_mean_size": 25.2}}}, {"quantity": "the barrier to uniform reversal by the tetragonal structure, in meV per formula unit"}, {"quantity": "the barrier to uniform reversal across the cation planes, in meV per formula unit"}, {"quantity": "the barrier on the lowest free path found, in meV per formula unit"}, {"quantity": "the polarisation that reverses by the tetragonal structure, in μC/cm²", "methods_and_checks": ["DFT, from structures that the learned potential PET-MAD proposed. Each semilocal functional has its own relaxations, and any other method is a single point on those of r²SCAN+rVV10. The nearest checks against measurements follow, for r²SCAN+rVV10. The polarisation by the tetragonal route, against spontaneous ones inferred from Y-doped HfO2 films: 12% off on 3 values (mark 20%). This met our marks. That polarisation, against √3 times the remanent one of (111) HfO2 films with Ce, Y or Zr: 2.1 times as large on 5 values (mark 20%); the changes are 46% off; 2 of 2 go the right way. This missed our marks. A remanent value counts only the part of a film that is polar and switches."], "agreement": {"margin": 0.3, "all methods": {"on_each_pair's_order": {"agree": 3, "disagree": 0}}, "r²SCAN against r²SCAN+rVV10": {"on_each_pair's_order": {"agree": 3, "disagree": 0}, "mean_difference": -1.4, "mean_absolute_difference_as_percent_of_the_mean_size": 3.0}, "PBEsol against r²SCAN+rVV10": {"on_each_pair's_order": {"agree": 3, "disagree": 0}, "mean_difference": 0.233, "mean_absolute_difference_as_percent_of_the_mean_size": 0.6}, "LDA against r²SCAN+rVV10": {"on_each_pair's_order": {"agree": 3, "disagree": 0}, "mean_difference": 2.0, "mean_absolute_difference_as_percent_of_the_mean_size": 4.3}}}, {"quantity": "the polarisation that reverses across the cation planes, in μC/cm²", "methods_and_checks": ["DFT, from structures that the learned potential PET-MAD proposed. Each semilocal functional has its own relaxations, and any other method is a single point on those of r²SCAN+rVV10. The nearest checks against measurements follow, for r²SCAN+rVV10. The polarisation by the tetragonal route, against spontaneous ones inferred from Y-doped HfO2 films: 12% off on 3 values (mark 20%). This met our marks. That polarisation, against √3 times the remanent one of (111) HfO2 films with Ce, Y or Zr: 2.1 times as large on 5 values (mark 20%); the changes are 46% off; 2 of 2 go the right way. This missed our marks. A remanent value counts only the part of a film that is polar and switches."]}]}